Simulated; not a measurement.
{"formula": "Ni4Nb2O9", "space_group": "Pbcn", "property": "core-level shift in X-ray photoemission", "of": {"line": "O 1s", "reference": "IrO₂, in space group 136"}, "method": {"name": "r²SCAN without a U or spin–orbit coupling, with a core electron taken out of one atom in a supercell of 120 atoms, and the valence electrons relaxed (ΔSCF). Our own script subtracts the reference crystal's result", "program": "VASP 6.6.1, with our DFT code and pydefect 0.10.1 for a charged supercell's images", "known_error": "Our only tests on magnets were ten lines of Fe, Co, Ni, NiO, Co₃Sn₂S₂, CuBi₂O₄ and VN (to which r²SCAN gives moments), of which divalent Cu's lay 1.5 eV below the measured one, and the others from 0.7 below to 0.4 above, while in ionic oxides without moments most lines were about 1 eV too high."}, "notes": ["The hole leaves the supercell charged. The screening part includes a correction of +0.33 eV for its periodic images, with the electrons' permittivity of 5.3 to 5.7 that our DFT code gives in PBEsol+U.", "Counted from the valence band's top, as the known error's measurements of such crystals are too, a shift tells as much of that top as of the atom's charge. Counted from the Fermi level, as most spectra are, the line would lie higher by up to that top's real distance from the conduction band. The top is r²SCAN's, whose error differs between kinds of state, so a small shift between two crystals with unlike tops may be the functional's.", "The sites of O are numbered as the structure lists them, and a value without a site is the mean over its atoms.", "A positive shift is a higher binding energy than the reference's. The initial-state part is from the level's depth in the ground state, and the screening part is positive where the hole is screened less well than in the reference. Satellites, vibrations and surfaces are left out.", "The level's depth is from the crystal's own cell, and the screening part from two runs of the supercell with the same settings, with the hole and without. There the hole's atom is a species of its own, and the others may have softer PAW files.", "The reference was calculated at its measured structure.", "The remaining notes are on the crystal's structure and ground state.", "In our tests on oxides of divalent Mn or Ni, the gap in r²SCAN with a U was mostly too narrow, by up to 1.8 eV.", "r²SCAN+U can choose the wrong magnetic order, or give one to a crystal that really has none."], "structure": {"cell": {"a": 8.734, "b": 5.078, "c": 14.343}, "sites": [["Ni", "8d", 0.1638, -0.004, 0.187], ["Ni", "8d", 0.1649, 0.0067, 0.502], ["Nb", "8d", 0.0303, 0.5041, 0.8551], ["O", "4c", 0, 0.785, 0.25], ["O", "8d", 0.0048, 0.1652, 0.0856], ["O", "8d", 0.1491, 0.348, 0.2512], ["O", "8d", 0.1654, 0.3338, 0.5967], ["O", "8d", 0.1698, 0.3288, 0.9274]], "relaxed_in": "r²SCAN+U (U = 2.4 eV on Ni)", "starting_structure": "a measured one from the Crystallography Open Database"}, "values": {"binding_energy_from_the_valence_band_top_eV": 529.1, "binding_energy_shift_eV": -0.9, "initial_state_part_eV": -2.01, "screening_part_eV": 1.11, "binding_energy_from_the_valence_band_top_by_site_eV": {"O1": 528.9, "O2": 529.16, "O3": 529.01, "O4": 529.01, "O5": 529.3}, "binding_energy_shift_by_site_eV": {"O1": -1.1, "O2": -0.84, "O3": -0.99, "O4": -0.99, "O5": -0.7}, "initial_state_part_by_site_eV": {"O1": -2.28, "O2": -1.9, "O3": -2.16, "O4": -2.0, "O5": -1.85}, "screening_part_by_site_eV": {"O1": 1.18, "O2": 1.06, "O3": 1.17, "O4": 1.01, "O5": 1.15}, "counted_from": "the valence band's top", "reference_counted_from": "the Fermi level"}, "ground_state": {"method": "r²SCAN+U", "program": "our DFT code", "energy_above_hull_meV_per_atom": 12, "magnetic_order": "ferrimagnetic"}, "notes_on_the_results": {"notes": ["The spins were started in the crystal's ferrimagnetic order, but without its U. The reference, IrO₂, is calculated with no moments allowed, so any shift includes what the moments themselves do.", "The remaining notes are on the crystal's structure and ground state.", "Its opposed Ni moments are equal, as in an antiferromagnet, and it counts as ferrimagnetic only because no symmetry relates their sites."]}, "run_times": {"this_property": ["Our DFT code, PBEsol+U DFPT permittivity and Born charges with their ground state (60 atoms, 30 k-points, 48-point k-mesh for the field's response in a reduced basis, spin-polarised): 19 min on 32 vCPUs (AMD EPYC).", "pydefect, image-charge correction: 2 s on 4 vCPUs (Intel Xeon).", "Its runs, timed or not, include those on its reference."]}}